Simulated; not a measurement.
{"formula": "Y3Ni4Al2", "space_group": "C2/m", "property": "Bader charges", "method": {"name": "r²SCAN, with Bader's analysis of the density", "program": "our DFT code", "known_error": "In our tests on over 100 crystals, our DFT code's and VASP's mean charges of an element differed by 0.01 e in the median, and by about 0.3 e at most, in perchlorates, where our DFT code's match a calculation with all the electrons."}, "notes": ["Sites are numbered by element in the order of the structure's list, and are given only where an element's atoms differ by 0.05 e or more.", "A Bader charge is not an oxidation state: in a salt it's usually smaller, and in an alloy it also counts how the atoms share the space.", "Our own script averages the atoms' charges, and gives any maximum of the density on a bond between two like atoms of a non-metal or metalloid to those atoms.", "Electrons between the atoms, as in an electride, count as an atom's unless the density has a maximum there."], "values": {"mean_charges_e": {"Y": 1.57, "Ni": -1.7, "Al": 1.04}, "charges_of_unlike_sites_e": {"Y1": 1.68, "Y2": 1.52, "Ni1": -1.65, "Ni2": -1.75}, "mean_basin_volumes_Å3": {"Y": 16.3, "Ni": 21.9, "Al": 12.4}}, "structure": {"cell": {"a": 9.772, "b": 4.085, "c": 8.15, "beta": 97.93}, "sites": [["Y", "2a", 0, 0, 0], ["Y", "4i", 0.3747, 0, 0.6187], ["Ni", "4i", 0.0845, 0, 0.6347], ["Ni", "4i", 0.2663, 0, 0.913], ["Al", "4i", 0.3221, 0, 0.213]], "relaxed_in": "r²SCAN", "starting_structure": "a calculated one from the Open Quantum Materials Database"}, "ground_state": {"method": "r²SCAN", "program": "our DFT code", "energy_above_hull_meV_per_atom": 0, "magnetic_order": "none"}, "run_times": {"this_property": ["Our DFT code, r²SCAN single point with Bader charges (9 atoms, 576 k-points): 14 s on 16 vCPUs (AMD EPYC)."]}}